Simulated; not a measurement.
{"material": "amorphous SiO₂/largely crystalline HfO₂ with an oxide layer of 75% Th and 25% Mo", "family": "dipole layers between amorphous silica and largely crystalline hafnia", "design": {"dopant": "Mo", "codopant": "Th", "share": 75}, "added_cations_1e14_per_cm2": {"Mo": 1.81, "Th": 5.44}, "method": "Learned potentials made this structure. NEP89 quenched the two films, and PET-MAD relaxed them, and then, with every mass set to 25 u, melted the middle of the stack at 5000 K, held it at 3200 K for 4.5 ps, cooled it to 1400 K in 9 ps and then to 100 K, and relaxed it. r²SCAN at 500 eV (PAW, Γ point, dipole correction) then relaxed it for up to 12 steps, towards 0.12 eV/Å. Atoms tagged 0 stayed where the potentials put them, and those tagged 2 moved as one body. The undoped stacks' and crystalline oxides' values were calculated beforehand in the DFT code, with the same PAW files. A threshold shift is the vacuum step of a blank, which is the same stack with a layer of HfO₂, less this stack's.", "check_against_measurements": "This method missed its check: for six elements, differences between mean shifts were 0.32 V off, where 0.25 was allowed and predicting no change gives 0.44. That supports a large change's direction, and not its size. The other quantities are unchecked. No measured shift was compared for Mo. No measured shift was compared for Th.", "limits": "There is no silicon channel, gate metal or fixed charge, and the layer was put at the interface by hand. The potentials have no explicit long-range electrostatics. PET-MAD's energies favour large dipoles more than r²SCAN's do, so it probably exaggerates differences between layers. The slab's free faces can set its gap. The melt's height is fixed by an assumed volume for each oxide, which the added thickness mostly repeats.", "note": "This is one small glass. Its step scatters from glass to glass by 0.6 to 1.2 V, depending on the layer, so only the mean of many is a prediction. A state's shares are as the DFT code divides it among the atoms, and another division would give other shares.", "zero_of_the_shifts": "The blank only adds HfO₂ to HfO₂, which should shift nothing, yet its vacuum step lies 0.26 ± 0.05 V from that of the stack with no layer, for an unknown cause. So the zero of these shifts is unsure by about that much, and those from the blank were mostly more negative than the measured ones.", "threshold_shift_of_all_cells_V": {"mean": -0.302, "standard_error": 0.068, "cells": 125, "mean_from_the_stack_with_no_layer": -0.033}, "r2SCAN": {"vacuum_step_hafnia_less_silica_eV": -1.966, "slab_gap_eV": 2.343, "highest_filled_state_shares": {"O": 0.95, "Si": 0.03, "Hf": 0.0, "Th": 0.02, "Mo": 0.0}, "lowest_empty_state_shares": {"O": 0.39, "Si": 0.01, "Hf": 0.01, "Th": 0.03, "Mo": 0.56}, "threshold_shift_V": 0.991, "largest_force_left_eV_per_angstrom": 0.09, "dopants": {"Mo": {"effective_coordination_number": 4.17, "oxygen_bond_angstrom": 1.793, "share_of_its_oxygens_on_Si": 0.25, "share_of_its_oxygens_on_Hf": 0.12}, "Th": {"effective_coordination_number": 5.89, "oxygen_bond_angstrom": 2.342, "share_of_its_oxygens_on_Si": 0.42, "share_of_its_oxygens_on_Hf": 0.55}}, "Si_O_Si_bridges": 40, "oxygens_on_one_Si": 16, "O_O_bonds": 0}, "structure_from_the_learned_potentials": {"cell_angstrom": [10.5, 10.5, 30.0], "elements": "O O O O O O Si O Si Si Si O O O O O Si Si Si O O O O O O Si Si Si O O O Si O O O O Si O O O O Si O O O O Si Si O O Si Si O O Si O O O O O Si Si Si Si O O O Si O O O Si O O Hf O O Hf O Hf O O O Hf O Hf O O O O Hf O Hf Hf Hf Hf O O O O O O Hf O O O Hf O Hf O O O O Hf O O Hf Hf O O O Hf O O Hf O Hf O O O Hf Hf O O O Hf Hf O O O O Hf O O O O Th O O O O O O O O O Th O Mo O Th Th Th O O Th O Mo O O", "tags": "10111001101101000101001001100010000101111001000010001111001111100101010121112212222122111221211121121122211112112222121221122112211122122111222111111111111111111111111111", "positions_angstrom": [[7.839, 2.437, 10.045], [5.072, 6.774, 6.532], [5.875, 4.909, 9.893], [5.655, 2.356, 15.057], [9.56, 9.524, 12.083], [7.881, 7.636, 6.195], [1.552, 8.604, 6.537], [5.552, 9.413, 10.295], [4.351, 5.359, 9.779], [4.148, 9.952, 6.37], [8.611, 8.203, 12.165], [3.693, 6.368, 13.094], [2.979, 3.093, 6.439], [1.457, 5.582, 12.079], [3.766, 5.393, 8.262], [9.77, 1.144, 8.627], [4.413, 2.364, 6.671], [4.812, 10.486, 11.274], [8.202, 1.289, 9.03], [3.688, 6.675, 10.527], [1.189, 4.68, 8.021], [5.832, 3.13, 6.363], [0.575, 0.931, 12.254], [2.469, 7.542, 7.402], [9.342, 5.638, 5.474], [2.612, 4.766, 15.695], [5.28, 0.93, 15.71], [9.357, 4.074, 5.92], [6.7, 7.83, 8.386], [0.802, 9.751, 7.401], [0.909, 6.83, 9.906], [0.252, 5.694, 8.882], [4.373, 0.968, 5.822], [9.897, 6.681, 7.882], [2.63, 5.498, 5.939], [9.976, 4.994, 10.193], [3.447, 0.871, 8.824], [6.494, 10.403, 15.114], [0.715, 9.916, 10.053], [3.673, 4.372, 11.037], [9.629, 6.907, 12.149], [7.42, 2.819, 6.643], [1.883, 1.278, 8.641], [7.718, 8.397, 16.211], [0.444, 3.66, 5.832], [4.423, 2.023, 8.259], [1.805, 4.212, 6.564], [0.62, 0.262, 8.64], [9.027, 5.367, 14.916], [3.784, 10.035, 7.962], [9.432, 7.019, 6.341], [6.34, 7.835, 6.809], [2.044, 6.271, 15.364], [6.193, 4.317, 13.521], [6.934, 8.883, 9.67], [5.455, 7.982, 14.829], [8.34, 2.939, 5.234], [7.462, 1.465, 7.576], [7.736, 8.425, 13.524], [3.552, 0.518, 10.388], [3.062, 5.763, 11.768], [0.193, 6.117, 11.211], [6.839, 8.767, 14.858], [3.541, 6.37, 6.987], [8.438, 3.956, 7.318], [7.803, 10.224, 9.39], [2.795, 9.296, 5.665], [5.509, 3.982, 14.931], [5.598, 9.187, 6.245], [6.068, 4.801, 16.282], [0.24, 7.899, 5.798], [0.631, 9.856, 11.66], [7.88, 3.088, 22.747], [8.122, 4.622, 18.769], [10.157, 4.947, 19.33], [0.608, 8.456, 17.388], [7.879, 10.089, 22.748], [4.041, 1.334, 23.245], [3.474, 7.005, 18.923], [1.376, 6.583, 24.34], [7.924, 1.336, 24.705], [10.408, 6.585, 22.946], [10.407, 3.085, 22.948], [7.541, 3.148, 20.411], [2.671, 4.834, 24.716], [1.376, 3.083, 24.34], [1.282, 8.345, 20.864], [6.186, 6.784, 18.725], [9.049, 1.261, 21.103], [7.923, 4.835, 24.703], [6.63, 3.082, 24.334], [3.682, 4.889, 20.89], [9.293, 4.834, 23.232], [2.241, 3.131, 20.639], [2.338, 6.58, 20.688], [7.65, 10.064, 20.669], [0.23, 1.334, 24.76], [8.923, 6.935, 19.007], [6.026, 3.008, 19.025], [5.484, 1.333, 24.766], [5.764, 1.058, 17.263], [3.035, 8.519, 16.477], [1.376, 10.082, 24.34], [0.229, 4.835, 24.762], [2.63, 6.587, 22.759], [10.122, 3.043, 13.878], [10.26, 1.302, 19.452], [9.014, 4.846, 21.064], [5.057, 1.273, 19.356], [10.406, 10.083, 22.949], [1.352, 3.729, 15.609], [0.552, 3.144, 19.196], [5.154, 10.083, 22.953], [6.63, 6.582, 24.334], [2.671, 1.337, 24.717], [5.483, 8.332, 24.765], [5.042, 8.385, 19.477], [9.294, 1.334, 23.233], [1.278, 1.376, 20.942], [2.628, 3.088, 22.757], [7.881, 6.587, 22.747], [7.573, 6.478, 20.595], [6.497, 8.214, 20.886], [2.671, 8.336, 24.714], [4.043, 8.333, 23.243], [9.058, 8.411, 21.102], [10.332, 8.406, 19.41], [5.483, 4.833, 24.765], [7.922, 8.335, 24.702], [10.487, 0.944, 17.304], [2.438, 10.147, 20.719], [2.054, 7.009, 17.276], [0.229, 8.332, 24.762], [5.154, 3.083, 22.953], [6.515, 1.35, 20.811], [6.63, 10.082, 24.335], [9.294, 8.333, 23.232], [8.954, 9.951, 19.012], [6.228, 9.981, 19.142], [0.955, 6.557, 19.064], [5.155, 6.582, 22.951], [4.041, 4.833, 23.244], [2.628, 10.09, 22.758], [3.455, 2.754, 19.051], [8.128, 1.729, 12.618], [3.741, 0.456, 15.596], [7.804, 6.172, 17.031], [3.845, 1.205, 21.092], [9.408, 0.467, 14.797], [7.702, 8.04, 10.841], [4.418, 9.731, 12.633], [10.15, 5.128, 17.176], [2.966, 5.025, 17.281], [6.386, 4.882, 20.751], [5.59, 1.366, 11.602], [8.812, 2.925, 16.182], [3.403, 8.347, 13.951], [8.423, 1.993, 18.761], [9.653, 1.422, 13.335], [3.88, 4.216, 14.91], [1.995, 10.4, 17.078], [6.398, 3.347, 11.459], [4.797, 4.768, 18.807], [1.64, 8.978, 12.528], [3.628, 10.084, 18.954], [8.216, 0.605, 17.018], [3.818, 8.383, 21.098], [9.975, 4.087, 15.613], [1.177, 4.896, 20.864], [1.044, 10.179, 19.211]]}, "structure_after_r2SCAN": {"cell_angstrom": [10.5, 10.5, 30.0], "elements": "O O O O O O Si O Si Si Si O O O O O Si Si Si O O O O O O Si Si Si O O O Si O O O O Si O O O O Si O O O O Si Si O O Si Si O O Si O O O O O Si Si Si Si O O O Si O O O Si O O Hf O O Hf O Hf O O O Hf O Hf O O O O Hf O Hf Hf Hf Hf O O O O O O Hf O O O Hf O Hf O O O O Hf O O Hf Hf O O O Hf O O Hf O Hf O O O Hf Hf O O O Hf Hf O O O O Hf O O O O Th O O O O O O O O O Th O Mo O Th Th Th O O Th O Mo O O", "tags": "10111001101101000101001001100010000101111001000010001111001111100101010121112212222122111221211121121122211112112222121221122112211122122111222111111111111111111111111111", "positions_angstrom": [[7.88, 2.492, 9.99], [5.072, 6.774, 6.532], [5.936, 4.983, 9.866], [5.883, 2.251, 14.882], [9.707, 9.442, 12.065], [7.881, 7.636, 6.195], [1.552, 8.604, 6.537], [5.591, 9.337, 10.325], [4.394, 5.351, 9.746], [4.148, 9.952, 6.37], [8.734, 8.135, 12.087], [3.809, 6.104, 13.06], [2.979, 3.093, 6.439], [1.507, 5.424, 12.046], [3.766, 5.393, 8.262], [9.77, 1.144, 8.627], [4.413, 2.364, 6.671], [4.876, 10.477, 11.247], [8.202, 1.289, 9.03], [3.684, 6.604, 10.553], [1.189, 4.68, 8.021], [5.832, 3.13, 6.363], [0.769, 0.816, 12.194], [2.469, 7.542, 7.402], [9.342, 5.638, 5.474], [2.735, 4.558, 15.538], [5.448, 0.834, 15.521], [9.357, 4.074, 5.92], [6.7, 7.83, 8.386], [0.802, 9.751, 7.401], [0.942, 6.795, 9.915], [0.252, 5.694, 8.882], [4.373, 0.968, 5.822], [9.897, 6.681, 7.882], [2.63, 5.498, 5.939], [10.009, 4.946, 10.174], [3.447, 0.871, 8.824], [6.604, 10.278, 14.915], [0.757, 9.846, 9.995], [3.74, 4.263, 10.928], [9.712, 6.821, 12.137], [7.42, 2.819, 6.643], [1.883, 1.278, 8.641], [7.893, 8.355, 16.08], [0.444, 3.66, 5.832], [4.423, 2.023, 8.259], [1.805, 4.212, 6.564], [0.62, 0.262, 8.64], [9.151, 5.269, 14.764], [3.784, 10.035, 7.962], [9.432, 7.019, 6.341], [6.34, 7.835, 6.809], [2.138, 6.047, 15.191], [6.361, 4.312, 13.458], [6.975, 8.864, 9.661], [5.628, 7.797, 14.752], [8.34, 2.939, 5.234], [7.462, 1.465, 7.576], [7.84, 8.323, 13.417], [3.59, 0.487, 10.38], [3.109, 5.588, 11.736], [0.26, 6.025, 11.198], [6.965, 8.657, 14.746], [3.541, 6.37, 6.987], [8.438, 3.956, 7.318], [7.79, 10.244, 9.41], [2.795, 9.296, 5.665], [5.67, 3.875, 14.829], [5.598, 9.187, 6.245], [6.195, 4.654, 16.204], [0.24, 7.899, 5.798], [0.774, 9.75, 11.596], [8.124, 2.935, 22.51], [8.323, 4.542, 18.541], [10.379, 4.807, 19.09], [0.8, 8.323, 17.179], [8.123, 9.936, 22.51], [4.285, 1.182, 23.007], [3.685, 6.869, 18.671], [1.62, 6.431, 24.102], [8.167, 1.184, 24.467], [10.652, 6.433, 22.708], [10.651, 2.932, 22.71], [7.749, 3.002, 20.19], [2.914, 4.681, 24.478], [1.62, 2.931, 24.102], [1.515, 8.203, 20.65], [6.388, 6.636, 18.48], [9.284, 1.094, 20.885], [8.167, 4.683, 24.465], [6.874, 2.93, 24.096], [3.896, 4.746, 20.648], [9.537, 4.682, 22.994], [2.454, 3.014, 20.415], [2.563, 6.444, 20.456], [7.866, 9.913, 20.445], [0.474, 1.181, 24.523], [9.136, 6.828, 18.76], [6.236, 2.86, 18.826], [5.728, 1.18, 24.528], [5.95, 0.946, 17.067], [3.165, 8.36, 16.173], [1.62, 9.93, 24.103], [0.473, 4.682, 24.524], [2.874, 6.435, 22.521], [10.195, 2.97, 13.66], [10.488, 1.18, 19.243], [9.239, 4.692, 20.825], [5.273, 1.131, 19.147], [10.65, 9.931, 22.711], [1.491, 3.509, 15.403], [0.788, 3.017, 18.983], [5.398, 9.931, 22.715], [6.874, 6.43, 24.096], [2.915, 1.184, 24.479], [5.727, 8.18, 24.528], [5.269, 8.241, 19.23], [9.537, 1.182, 22.995], [1.516, 1.245, 20.718], [2.872, 2.936, 22.519], [8.125, 6.435, 22.509], [7.796, 6.318, 20.352], [6.724, 8.062, 20.638], [2.915, 8.184, 24.476], [4.287, 8.181, 23.005], [9.29, 8.263, 20.874], [10.549, 8.279, 19.201], [5.727, 4.681, 24.527], [8.166, 8.183, 24.464], [10.682, 0.828, 17.116], [2.665, 10.004, 20.49], [2.217, 6.85, 17.054], [0.473, 8.18, 24.524], [5.398, 2.931, 22.715], [6.743, 1.196, 20.598], [6.874, 9.93, 24.097], [9.538, 8.181, 22.994], [9.164, 9.826, 18.798], [6.447, 9.846, 18.913], [1.159, 6.426, 18.855], [5.399, 6.43, 22.713], [4.285, 4.681, 23.006], [2.872, 9.937, 22.52], [3.672, 2.606, 18.838], [8.274, 1.526, 12.398], [3.901, 0.407, 15.436], [8.012, 6.079, 16.824], [4.083, 1.031, 20.87], [9.513, 0.391, 14.659], [7.836, 8.01, 10.757], [4.52, 9.754, 12.637], [10.393, 5.006, 16.957], [3.09, 4.841, 17.117], [6.6, 4.748, 20.524], [5.677, 1.35, 11.505], [8.981, 2.832, 16.023], [3.597, 8.164, 13.774], [8.652, 1.9, 18.579], [9.772, 1.304, 13.169], [4.03, 4.0, 14.8], [2.181, 10.254, 16.867], [6.436, 3.357, 11.38], [5.005, 4.616, 18.563], [1.783, 8.827, 12.414], [3.837, 9.931, 18.712], [8.403, 0.472, 16.84], [4.059, 8.234, 20.858], [10.128, 3.961, 15.399], [1.386, 4.773, 20.649], [1.249, 10.04, 19.008]]}, "run_times": ["melt and quench of 2 cells with the learned potential PET-MAD, 64 runs (170 atoms): 2,316 to 6,025 s each on 4 vCPUs (AMD EPYC, Intel Xeon).", "r²SCAN relaxation, 127 runs (170 atoms): 137 to 1,621 s each on 16 vCPUs (AMD EPYC, Intel Xeon).", "HSE06 single point, 4 runs (170 atoms): 528 to 2,302 s each on 16 vCPUs (AMD EPYC, Intel Xeon)."]}